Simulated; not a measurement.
{"formula": "Tl2AgZnBr5", "space_group": "Cmc2_1", "property": "Bader charges", "method": {"name": "r²SCAN+rVV10, with Bader's analysis of the density", "program": "our DFT code", "known_error": "In our tests on over 100 crystals, our DFT code's and VASP's mean charges of an element differed by 0.01 e in the median, and by about 0.3 e at most, in perchlorates, where our DFT code's match a calculation with all the electrons."}, "notes": ["Sites are numbered by element in the order of the structure's list, and are given only where an element's atoms differ by 0.05 e or more.", "A Bader charge is not an oxidation state: in a salt it's usually smaller, and in an alloy it also counts how the atoms share the space.", "Our own script averages the atoms' charges, and gives any maximum of the density on a bond between two like atoms of a non-metal or metalloid to those atoms.", "The values leave out spin–orbit coupling.", "The remaining notes are on the crystal's structure and ground state.", "r²SCAN+rVV10 puts Cu's and Ag's filled d levels too high, so such a compound's gap is typically 1 to 2 eV too narrow, and can close.", "With spin–orbit coupling a gap in r²SCAN+rVV10 is usually too narrow, so it needn't be nearer the real one than the gap without."], "structure": {"cell": {"a": 4.09, "b": 19.256, "c": 13.5}, "sites": [["Tl", "4a", 0, 0.1311, 0], ["Tl", "4a", 0, 0.1309, 0.3658], ["Ag", "4a", 0, 0.223, 0.7087], ["Zn", "4a", 0, 0.4349, 0.1091], ["Br", "4a", 0, 0.0424, 0.7069], ["Br", "4a", 0, 0.2976, 0.3437], ["Br", "4a", 0, 0.3131, 0.0629], ["Br", "4a", 0, 0.3636, 0.6866], ["Br", "4a", 0, 0.4982, 0.9571]], "relaxed_in": "r²SCAN+rVV10", "starting_structure": "a calculated one from the Alexandria database"}, "values": {"mean_charges_e": {"Tl": 0.68, "Ag": 0.5, "Zn": 1.03, "Br": -0.58}, "charges_of_unlike_sites_e": {"Br1": -0.54, "Br2": -0.6, "Br3": -0.57, "Br4": -0.61, "Br5": -0.59}, "mean_basin_volumes_Å3": {"Tl": 30.2, "Ag": 20.8, "Zn": 13.5, "Br": 34.2}}, "ground_state": {"method": "r²SCAN+rVV10", "program": "our DFT code", "energy_above_hull_meV_per_atom": 16, "magnetic_order": "none"}, "run_times": {"this_property": ["Our DFT code, r²SCAN+rVV10 single point with Bader charges (18 atoms, 80 k-points): 46 s on 16 vCPUs (Intel Xeon)."]}}